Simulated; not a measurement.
{"formula": "Hf2ZrFe4Si4", "space_group": "Immm", "property": "altermagnetism and spin splitting", "method": {"name": "r²SCAN", "program": "The DFT code and BoltzTraP2 26.3.1", "known_error": "Its classing of a given order agreed with a second analysis for all 137 antiferromagnets in our tests, and r²SCAN overstated the largest splitting by 40% in the one metal that we set against photoemission (Yang et al., arXiv:2405.12575)."}, "notes": ["The remaining notes are on the crystal's structure and ground state.", "r²SCAN puts the magnetic metals Cr, Fe and Co too low in energy beside many of their compounds, so one that has been made can seem unstable, most of all where that element is among its competing phases.", "r²SCAN can give a metal moments that are too large, or that the real one lacks, and can choose the wrong order."], "caution": "The crystal's structure or ground state is in some doubt; see the notes after the results.", "values": {"is_altermagnet": true, "largest_spin_moment_within_a_sphere_μB": 2.19, "wave_type": "d", "mean_splitting_in_the_top_1_eV_of_filled_states_eV": 0.074, "mean_splitting_in_the_bottom_1_eV_of_empty_states_eV": 0.085, "largest_splitting_in_those_filled_states_eV": 0.442, "largest_spin_polarisation_of_a_current_percent": 29, "is_clearly_below_other_sorts_of_order": false, "best_other_order_less_best_altermagnet_meV_per_magnetic_atom": null}, "structure": {"cell": {"a": 3.654, "b": 6.771, "c": 12.94}, "sites": [["Hf", "4i", 0, 0, 0.3767], ["Zr", "2b", 0, 0.5, 0.5], ["Fe", "8l", 0, 0.202, 0.1753], ["Si", "4g", 0, 0.3103, 0], ["Si", "4j", 0.5, 0, 0.2192]], "relaxed_in": "r²SCAN", "starting_structure": "a calculated one from the Open Quantum Materials Database"}, "ground_state": {"method": "r²SCAN", "program": "dft", "energy_above_hull_meV_per_atom": 27, "magnetic_order": "antiferromagnetic", "kind_of_order_is_decided_in_this_method": false}, "notes_on_the_results": {"notes": ["In the calculated order, spins are opposed in 1/3 of the Fe–Fe pairs at 2.74 Å and in none at 3.65 Å. The real crystal's pattern can be another.", "It is an altermagnet, of d-wave type. No translation or inversion takes one spin's atoms to the other's, but a twofold rotation does. So the two spins' bands are split, with a sign that changes across two surfaces through Γ. Of the orders that were searched, the best that isn't an altermagnet came out no higher than it. That compares the best order of each sort on the structure and k-points of the search's rougher runs, and so leaves out what each gains by relaxing. An order that alternates from cell to cell is no altermagnet. For each of the 4 distinct ways to double the cell, the one that is most like this order was also run, with no atom moved from this order's own relaxed structure. The lowest of those, which alternates across the (001) planes, lies 31 meV per Fe higher.", "The splittings leave out spin–orbit coupling, and are between each band and the same band of the other spin at its k-point. A mean splitting is over a mesh of 1,009 k-points that is skewed to keep off the planes where symmetry allows no splitting. The largest splitting found in the top 1 eV of the filled states is 0.44 eV, between −0.08 and +0.37 eV from the Fermi level, at a point near k = (0.35, 0.19, 0.51). Bands are paired in order of energy, which understates a splitting where they cross. By BoltzTraP2, at 300 K and with one relaxation time for both spins, a current is polarised by up to 29%, one way roughly along [0 3 1] and the other way roughly along [0 3 −1]. Here k is in the reciprocal axes of the conventional cell.", "The remaining notes are on the crystal's structure and ground state.", "The magnetic order is undecided, since the lowest states are too close to rank with confidence.", "Against the structure on which the magnetic orders were first compared, the lowest one's relaxation strains the crystal by up to 2.6%."]}, "run_times": {"this_property": ["r²SCAN single point with band energies (11 atoms, 648 k-points, bands at 504 k-points, spin-polarised): 64 s on 16 vCPUs (AMD EPYC).", "BoltzTraP2, band interpolation and Boltzmann transport for one spin (11 atoms, 7 bands, 352 irreducible k-points): 4 s on 16 vCPUs (AMD EPYC).", "r²SCAN single point, 5 runs (spin-polarised): from 20 s (11 atoms, 360 k-points) to 44 s (22 atoms, 180 k-points) on 16 vCPUs (AMD EPYC), summing to 2.9 min.", "Together these used 65 vCPU-minutes."]}}